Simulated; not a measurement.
{"formula": "NaLi3Pa2S6", "space_group": "C2/m", "property": "magnetic ground state among collinear orders", "method": {"name": "r²SCAN", "program": "dft", "known_error": "On compounds of Ce, Yb and the actinides in our tests, it told rightly whether a magnet has a net moment or is an antiferromagnet in 29 of 41, and gave moments to 30 of 43 that have no magnetic order. Its competing phases and elements may have used any of our builds. Put on one zero, their energies agreed within 0.13 meV per atom in nine of ten, but about one magnetic run in fifty ended in another state."}, "notes": ["The moments are spins alone, and a site's is that within a sphere whose radius is about 0.4 of its atom's shortest bond.", "The values with spin–orbit coupling rest on a further run, with no atom moved and the spins started along c. All the others leave it out.", "Few compounds of Pa have been made, so a missing competing phase is likelier than usual.", "A partly filled 5f shell has several states in r²SCAN, and a calculation can end in one that is up to 0.1 eV per atom above the lowest, with another gap and another ranking of the magnetic orders.", "The moments on protactinium are the spins alone, without the orbital moment, which opposes the spin and is usually as large or larger. The real moments on protactinium, and their order, may be quite different, or they may vanish.", "r²SCAN puts the filled 5f levels of protactinium too high and the empty ones too low, which can close a gap.", "The ground state's two gaps alone don't show whether spin–orbit coupling has inverted the bands.", "r²SCAN can give a metal moments that are too large, or that the real one lacks, and can choose the wrong order."], "caution": "Some of these results are doubtful; see the notes after them.", "values": {"magnetic_order": "antiferromagnetic", "kind_of_order_is_decided_in_this_method": false, "net_moment_μB_per_formula_unit": 0.0, "site_moments_μB": {"Pa": [0.72, -0.72]}, "with_spin_orbit": {"sizes_of_spin_moments_μB": {"Pa": 0.65}}, "without_it_on_the_same_k_points": {"sizes_of_spin_moments_μB": {"Pa": 0.72}}, "list_of_orders": [{"order": "the ground state's order (spins opposed in none of the Pa–Pa pairs at 3.90 Å, none at 4.20 Å, none at 6.45 Å and all at 6.51 Å)", "energy_meV_per_magnetic_atom": -2.5}, {"order": "spins opposed in none of the Pa–Pa pairs at 3.90 Å, none at 4.20 Å, all at 6.45 Å and none at 6.51 Å", "energy_meV_per_magnetic_atom": -1.6}, {"order": "parallel spins", "energy_meV_per_magnetic_atom": 0}, {"order": "spins opposed in none of the Pa–Pa pairs at 3.90 Å, none at 4.20 Å, all at 6.45 Å and all at 6.51 Å", "energy_meV_per_magnetic_atom": 0.3}, {"order": "spins opposed in all of the Pa–Pa pairs at 3.90 Å, half at 4.20 Å, none at 6.45 Å and all at 6.51 Å", "energy_meV_per_magnetic_atom": 46}]}, "structure": {"cell": {"a": 16.627, "b": 3.896, "c": 7.852, "beta": 101.6}, "sites": [["Na", "2a", 0, 0, 0], ["Li", "2c", 0, 0, 0.5], ["Li", "4i", 0.3392, 0, 0.1601], ["Pa", "4i", 0.3418, 0, 0.6798], ["S", "4i", 0.1713, 0, 0.5775], ["S", "4i", 0.1728, 0, 0.086], ["S", "4i", 0.4998, 0, 0.7339]], "relaxed_in": "r²SCAN", "starting_structure": "a calculated one from the Alexandria database"}, "ground_state": {"method": "r²SCAN", "program": "dft", "energy_above_hull_meV_per_atom": 45}, "notes_on_the_results": {"notes": ["By their coarse meshes of k-points, the list's energies can be several meV off.", "The magnetic order is undecided, since the lowest states are too close to rank with confidence. One of them has a net moment of 2.0 μB per formula unit, and the values are for another. Spins are parallel out to 6.45 Å, and opposed in all of the Pa–Pa pairs at 6.51 Å and in all at 6.68 Å. The spins form (001) layers 2.8 to 4.9 Å apart, two up and two down.", "This is the lowest state found from 14 collinear starts. The list's distances and energies, per Pa, are from rougher runs with fewer k-points, on the structure relaxed from parallel spins. With the full k-points, and relaxed only where that promised a gain, this state lies 1.9 meV per Pa below parallel spins. Relaxing this order promised next to no gain, so its structure is the one to which the parallel start relaxed. The list leaves out further states, from +7.0 up.", "The ground state's bands, in r²SCAN, touch or overlap only slightly, and that functional can close a real gap."]}}